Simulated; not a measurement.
{"formula": "La2SI2", "space_group": "R-3m", "property": "Bader charges", "method": {"name": "r²SCAN+rVV10, with Bader's analysis of the density", "program": "our DFT code", "known_error": "In our tests on over 100 crystals, our DFT code's and VASP's mean charges of an element differed by 0.01 e in the median, and by about 0.3 e at most, in perchlorates, where our DFT code's match a calculation with all the electrons."}, "notes": ["A Bader charge is not an oxidation state: in a salt it's usually smaller, and in an alloy it also counts how the atoms share the space.", "Our own script averages the atoms' charges, and gives any maximum of the density on a bond between two like atoms of a non-metal or metalloid to those atoms.", "Electrons between the atoms, as in an electride, count as an atom's unless the density has a maximum there.", "The values leave out spin–orbit coupling."], "values": {"mean_charges_e": {"La": 1.53, "S": -1.67, "I": -0.7}, "mean_basin_volumes_Å3": {"La": 23.7, "S": 28.2, "I": 47.1}}, "structure": {"cell": {"a": 4.282, "c": 32.167}, "sites": [["La", "6c", 0, 0, 0.3807], ["S", "3a", 0, 0, 0], ["I", "6c", 0, 0, 0.2194]], "relaxed_in": "r²SCAN+rVV10", "starting_structure": "a calculated one, made by putting other elements into a structure from the Materials Project or the Crystallography Open Database and relaxing it with the learned potential PET-OMat"}, "ground_state": {"method": "r²SCAN+rVV10", "program": "our DFT code", "energy_above_hull_meV_per_atom": 0, "magnetic_order": "none"}, "run_times": {"this_property": ["Our DFT code, r²SCAN+rVV10 single point with Bader charges (5 atoms, 675 k-points): 11 s on 4 vCPUs (AMD EPYC)."]}}